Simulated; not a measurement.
{"formula": "HfAgB", "space_group": "Cmcm", "property": "relaxed structure and formation energy", "method": {"name": "r²SCAN", "program": "dft", "known_error": "On alloys and other crystals with few anions or none in our tests, it missed measured formation enthalpies by 0.05 eV per atom and volumes by 1.5% on average. Its competing phases and elements may have used any of our builds. Put on one zero, their energies agreed within 0.13 meV per atom in nine of ten, but about one magnetic run in fifty ended in another state."}, "notes": ["A learned potential took the relaxation's first steps, and DFT finished it. No distortion of lower symmetry was looked for, except any that an order of spins or orbitals brings, so the crystal may be unstable against one.", "The values with spin–orbit coupling rest on a further run, with no atom moved. All the others leave it out.", "The hull is built from a list of measured and predicted phases of these elements, in the same method. Most of those were relaxed by a learned potential and then loosely by DFT, which in a few left the potential's cell as it was.", "In our tests the cohesive energies of 22 transition metals missed by 0.4 eV per atom on average, and a compound carries its elements' errors in proportion.", "The states at the Fermi level are averaged over about 0.1 eV.", "The formation energy is relative to hcp Hf, fcc Ag and α-rhombohedral B.", "Our list of phases has no other structure of this formula, so none was compared."], "structure": {"cell": {"a": 3.544, "b": 14.912, "c": 3.181}, "sites": [["Hf", "4c", 0, 0.087, 0.25], ["Ag", "4c", 0, 0.298, 0.25], ["B", "4c", 0, 0.4711, 0.25]], "relaxed_in": "r²SCAN", "before_relaxation": {"source": "a calculated one from the Alexandria database", "space_group": "Cmcm", "cell": {"a": 3.56, "b": 15.078, "c": 3.191}, "sites": [["Hf", "4c", 0, 0.0863, 0.25], ["Ag", "4c", 0, 0.299, 0.25], ["B", "4c", 0, 0.4718, 0.25]]}}, "values": {"formation_energy_eV_per_atom": -0.527, "energy_above_hull_meV_per_atom": 44, "cohesive_energy_eV_per_atom": 5.67, "band_gap_eV": 0.0, "states_at_fermi_level_per_eV_per_atom": 0.26, "unenhanced_sommerfeld_coefficient_mJ_per_K2_per_mol_of_atoms": 0.61, "density_g_per_cm3": 11.74, "volume_Å3_per_atom": 14.01, "magnetic_order": "none", "formation_energy_with_spin_orbit_eV_per_atom": -0.528, "band_gap_with_spin_orbit_eV": 0.0, "states_at_fermi_level_with_spin_orbit_per_eV_per_atom": 0.26, "dimensions_of_bonding": 3, "is_polar": false, "nearest_neighbours_Å": {"B–B": 1.81, "Hf–B": 2.47, "Ag–B": 2.58}, "neighbours": {"Hf": "6 B (2 at 2.47 and 4 at 2.53 Å), 5 Ag (4 at 2.93 and 1 at 3.15 Å) and 6 Hf (2 at 3.04, 2 at 3.18 and 2 at 3.54 Å)", "Ag": "1 B at 2.58 Å, 6 Ag (4 at 2.78 and 2 at 3.18 Å) and 5 Hf (4 at 2.93 and 1 at 3.15 Å)", "B": "2 B at 1.81 Å (123° apart), 6 Hf (2 at 2.47 and 4 at 2.53 Å) and 1 Ag at 2.58 Å"}, "lowest_mixture_of_other_formulas": [{"formula": "HfB2", "space_group": "P6/mmm", "share_of_atoms": 0.5, "formation_energy_eV_per_atom": -1.07, "structure_is_from": "the Materials Project"}, {"formula": "HfAg", "space_group": "P4/nmm", "share_of_atoms": 0.333, "formation_energy_eV_per_atom": -0.11, "structure_is_from": "the Materials Project"}, {"formula": "Ag", "share_of_atoms": 0.167}], "energy_above_that_mixture_meV_per_atom": 44}, "notes_on_the_results": {"notes": ["No lower state came from starting with parallel spins.", "Its electrons could fill whole bands, but these overlap the next by at least 1.23 eV."]}, "run_times": {"relaxation_and_ground_state": ["The learned potential PET-MAD, first guess at the structure, which DFT may not use (6 atoms): 12 s on 4 vCPUs (Intel Xeon).", "r²SCAN single point, 5 runs (6 atoms): from 12 s (120 k-points, spin-polarised) to 24 s (1,024 k-points) on 4 vCPUs (Intel Xeon), summing to 81 s.", "r²SCAN relaxation (6 atoms, 448 k-points, 6 steps): 37 s on 4 vCPUs (Intel Xeon).", "r²SCAN relaxation (6 atoms, 1,024 k-points, 4 steps): 11 s on 16 vCPUs (Intel Xeon).", "r²SCAN single point with band energies (6 atoms, 512 k-points, bands at 448 k-points): 12 s on 16 vCPUs (Intel Xeon).", "r²SCAN single point with density of states (6 atoms, 256 k-points, 2,048-point k-mesh for the density of states): 22 s on 4 vCPUs (Intel Xeon).", "r²SCAN+SOC single point with density of states (6 atoms, 256 k-points, 2,048-point k-mesh for the density of states): 33 s on 16 vCPUs (Intel Xeon).", "Together these used 25 vCPU-minutes."]}}